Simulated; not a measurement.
{"series": "A free film of polar orthorhombic (Pca2₁) HfO2 with (100) faces, with its lattice free, bare", "what_changes": "the thickness", "about": "These values are gathered from the members' own records, and the series may have further members that aren't given here. A pair of members is compared in the methods that have both. The methods disagree on it if two put it in opposite orders, each by more than any stated margin, and it's otherwise too close to tell if one is within that margin. Signs are counted likewise. A percentage is null where the mean size is within the margin. Agreement between methods doesn't show that they're right.", "quantities": [{"quantity": "the film's energy over the compound's usual crystal, in meV per cation", "methods_and_checks": ["Single points, in VASP unless another code is named, on r²SCAN+rVV10 structures that the learned potential PET-MAD searched, at 0 K with static nuclei. One-shot HSE06 is HSE06's energy and levels on r²SCAN+rVV10's orbitals, without self-consistency. r²SCAN+rVV10's bare surface energies, as means over Wulff shapes, against 17 measured on oxides, nearly all by calorimetry on powders: 28% off on average (our mark is 25%), and 7 are too large in size; the changes between them are 79% off (mark 50%), and 37 of 49 go the right way. This missed our marks. The measurements disagree too: monoclinic ZrO2 has 3.45 J/m² by its heat of solution (Radha et al., 2009), and 1.93 by that of adsorbing water (Drazin and Castro, 2015). r²SCAN+rVV10's shifts of the outer atoms, against 18 from diffraction on TiO2, Al2O3, MgO and ZnO: 64% off on average (our mark is 40%), and 12 are too large in size; 16 of 18 have the right sign. This missed our marks. A search with twice the effort, from another seed, found a lower form, by over 0.02 J/m², in 0 of 40 bare films that keep their phase. The largest gain was 0.00 J/m², or 0% of their mean surface energy. The records give the forms so found, but a film with no such start may have missed as much."], "members": [{"member": "2 layers", "note": "It has left its phase, as it was cut. DFT relaxed no start in that phase.", "r²SCAN+rVV10": 933.5, "r²SCAN": 753.1, "PBEsol": 704.7, "LDA": 891.4, "one-shot HSE06": 626.1, "HSE06": 625.4}, {"member": "4 layers", "note": "It has left its phase, as it was cut, and its middle fits the polar orthorhombic (Pmn2₁) crystal. The levels' k-mesh misses the film's lowest empty level, so its electron affinity and gap aren't given.", "r²SCAN+rVV10": 605.5, "r²SCAN": 516.0, "PBEsol": 486.2, "LDA": 573.0, "one-shot HSE06": 459.6, "HSE06": 458.9}, {"member": "6 layers", "note": "It has left its phase, as it was cut, and its middle fits the polar orthorhombic (Pmn2₁) crystal. The levels' k-mesh misses the film's lowest empty level, so its electron affinity and gap aren't given.", "r²SCAN+rVV10": 449.1, "r²SCAN": 393.9, "PBEsol": 370.0, "LDA": 422.4, "one-shot HSE06": 360.8, "HSE06": 360.0}, {"member": "8 layers", "r²SCAN+rVV10": 404.7, "r²SCAN": 365.6, "PBEsol": 349.4, "LDA": 390.2, "one-shot HSE06": 340.6, "HSE06": 340.0}], "agreement": {"margin": 8.0, "all methods": {"on_each_member's_sign": {"agree": 4, "disagree": 0}, "on_each_pair's_order": {"agree": 6, "disagree": 0}}, "r²SCAN against r²SCAN+rVV10": {"on_each_member's_sign": {"agree": 4, "disagree": 0}, "on_each_pair's_order": {"agree": 6, "disagree": 0}, "mean_difference": -91.0, "mean_absolute_difference_as_percent_of_the_mean_size": 15.2, "mean_absolute_difference_in_changes_between_members_as_percent_of_their_mean_size": 26.3}, "PBEsol against r²SCAN+rVV10": {"on_each_member's_sign": {"agree": 4, "disagree": 0}, "on_each_pair's_order": {"agree": 6, "disagree": 0}, "mean_difference": -121.0, "mean_absolute_difference_as_percent_of_the_mean_size": 20.2, "mean_absolute_difference_in_changes_between_members_as_percent_of_their_mean_size": 32.2}, "LDA against r²SCAN+rVV10": {"on_each_member's_sign": {"agree": 4, "disagree": 0}, "on_each_pair's_order": {"agree": 6, "disagree": 0}, "mean_difference": -29.0, "mean_absolute_difference_as_percent_of_the_mean_size": 4.8, "mean_absolute_difference_in_changes_between_members_as_percent_of_their_mean_size": 5.1}, "one-shot HSE06 against r²SCAN+rVV10": {"on_each_member's_sign": {"agree": 4, "disagree": 0}, "on_each_pair's_order": {"agree": 6, "disagree": 0}, "mean_difference": -151.0, "mean_absolute_difference_as_percent_of_the_mean_size": 25.3, "mean_absolute_difference_in_changes_between_members_as_percent_of_their_mean_size": 45.2}, "HSE06 against r²SCAN+rVV10": {"on_each_member's_sign": {"agree": 4, "disagree": 0}, "on_each_pair's_order": {"agree": 6, "disagree": 0}, "mean_difference": -152.0, "mean_absolute_difference_as_percent_of_the_mean_size": 25.4, "mean_absolute_difference_in_changes_between_members_as_percent_of_their_mean_size": 45.2}}}, {"quantity": "the film's gap, in eV", "methods_and_checks": ["Single points, in VASP unless another code is named, on r²SCAN+rVV10 structures that the learned potential PET-MAD searched, at 0 K with static nuclei. One-shot HSE06 is HSE06's energy and levels on r²SCAN+rVV10's orbitals, without self-consistency. The crystals' ionisation energies in HSE06, one-shot or self-consistent, against 9 from photoemission on oxides and GaN: 7% off on average (our mark is 10%), and 3 are too large in size; the changes between them are 71% off (mark 50%), and 24 of 27 go the right way. This missed our marks. A search with twice the effort, from another seed, found a lower form, by over 0.02 J/m², in 0 of 40 bare films that keep their phase. The largest gain was 0.00 J/m², or 0% of their mean surface energy. The records give the forms so found, but a film with no such start may have missed as much. One-shot gaps are wider than self-consistent ones by 10% in TiO2, 32% in CeO2, and within 5% of them in our other compounds that had both."], "members": [{"member": "2 layers", "note": "It has left its phase, as it was cut. DFT relaxed no start in that phase.", "r²SCAN+rVV10": 5.61, "one-shot HSE06": 6.91, "HSE06": 6.79}, {"member": "4 layers", "note": "It has left its phase, as it was cut, and its middle fits the polar orthorhombic (Pmn2₁) crystal. The levels' k-mesh misses the film's lowest empty level, so its electron affinity and gap aren't given."}, {"member": "6 layers", "note": "It has left its phase, as it was cut, and its middle fits the polar orthorhombic (Pmn2₁) crystal. The levels' k-mesh misses the film's lowest empty level, so its electron affinity and gap aren't given."}, {"member": "8 layers", "r²SCAN+rVV10": 4.62, "one-shot HSE06": 5.88, "HSE06": 5.77}], "agreement": {"margin": 0.05, "all methods": {"on_each_member's_sign": {"agree": 2, "disagree": 0}, "on_each_pair's_order": {"agree": 1, "disagree": 0}}, "one-shot HSE06 against r²SCAN+rVV10": {"on_each_member's_sign": {"agree": 2, "disagree": 0}, "on_each_pair's_order": {"agree": 1, "disagree": 0}, "mean_difference": 1.28, "mean_absolute_difference_as_percent_of_the_mean_size": 25.0, "mean_absolute_difference_in_changes_between_members_as_percent_of_their_mean_size": 4.0}, "HSE06 against r²SCAN+rVV10": {"on_each_member's_sign": {"agree": 2, "disagree": 0}, "on_each_pair's_order": {"agree": 1, "disagree": 0}, "mean_difference": 1.16, "mean_absolute_difference_as_percent_of_the_mean_size": 22.8, "mean_absolute_difference_in_changes_between_members_as_percent_of_their_mean_size": 3.0}}}, {"quantity": "the mean strain of the free lattice, in per cent", "methods_and_checks": ["Single points, in VASP unless another code is named, on r²SCAN+rVV10 structures that the learned potential PET-MAD searched, at 0 K with static nuclei. One-shot HSE06 is HSE06's energy and levels on r²SCAN+rVV10's orbitals, without self-consistency. It hasn't been checked against measurements. A search with twice the effort, from another seed, found a lower form, by over 0.02 J/m², in 0 of 40 bare films that keep their phase. The largest gain was 0.00 J/m², or 0% of their mean surface energy. The records give the forms so found, but a film with no such start may have missed as much."], "members": [{"member": "2 layers", "note": "It has left its phase, as it was cut. DFT relaxed no start in that phase.", "r²SCAN+rVV10": 0.68}, {"member": "4 layers", "note": "It has left its phase, as it was cut, and its middle fits the polar orthorhombic (Pmn2₁) crystal. The levels' k-mesh misses the film's lowest empty level, so its electron affinity and gap aren't given.", "r²SCAN+rVV10": 0.63}, {"member": "6 layers", "note": "It has left its phase, as it was cut, and its middle fits the polar orthorhombic (Pmn2₁) crystal. The levels' k-mesh misses the film's lowest empty level, so its electron affinity and gap aren't given.", "r²SCAN+rVV10": 0.81}, {"member": "8 layers", "r²SCAN+rVV10": 0.04}]}]}